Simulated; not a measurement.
{"formula": "Ca2Co3As4", "space_group": "P-4m2", "property": "magnetocrystalline anisotropy and orbital moments", "method": {"name": "r²SCAN with spin–orbit coupling, in the projected form, by second variation, summed by tetrahedra", "program": "dft", "known_error": "On 20 ferromagnetic metals in our tests, given their measured structures and orders, it had the measured easy direction for 16 and the anisotropy constant within a factor of two for 10, but another order can reverse its sign. r²SCAN has no unique form for spins that can tilt. On 60 random magnets with small cells, in the DFT code but with smearing, older PAW data and coarser k-meshes, the spin–orbit part in its multicollinear form, which we trust less, differed from the projected form's by a median of 21%, and had the other sign for 6. In the projected form, second variation came within 10% of self-consistent runs for 56 of the 58 of those that had both."}, "notes": ["The anisotropy is for 0 K, and includes the dipolar energy. We haven't tested the orbital moments against measurements.", "An element's sites are numbered as they come in the structure.", "The remaining notes are on the crystal's structure and ground state.", "r²SCAN puts the magnetic metals Cr, Fe and Co too low in energy beside many of their compounds, so one that has been made can seem unstable, most of all where that element is among its competing phases.", "r²SCAN can give a metal moments that are too large, or that the real one lacks, and can choose the wrong order."], "structure": {"cell": {"a": 4.003, "c": 9.813}, "sites": [["Ca", "2g", 0, 0.5, 0.2594], ["Co", "1a", 0, 0, 0], ["Co", "1b", 0.5, 0.5, 0], ["Co", "1c", 0.5, 0.5, 0.5], ["As", "2g", 0, 0.5, 0.6075], ["As", "2g", 0, 0.5, 0.8812]], "relaxed_in": "r²SCAN", "starting_structure": "a calculated one, made by putting other elements into a structure from the Materials Project or the Crystallography Open Database and relaxing it with the learned potential PET-OMat"}, "values": {"anisotropy_constant_MJ_per_m3": 0.08, "anisotropy_energy_meV_per_magnetic_atom": 0.026, "easy_axis": "c", "direction_is_clear_of_the_k_point_error": true, "spin_magnetisation_T": 0.19, "orbital_moments_μB": {"spins along c": {"Ca": 0.001, "Co1": 0.034, "Co2": 0.033, "Co3": 0.067}, "spins along a": {"Ca": 0.002, "Co1": 0.033, "Co2": 0.03, "Co3": 0.049}}}, "ground_state": {"method": "r²SCAN", "program": "dft", "energy_above_hull_meV_per_atom": 56, "magnetic_order": "ferromagnetic"}, "notes_on_the_results": {"notes": ["Spin–orbit coupling is added to the collinear state by second variation. In r²SCAN the spin moments within atomic spheres are Co1 0.86, Co2 0.84, Co3 0.78 μB.", "The easy axis is c. Spins at right angles to it, along a, cost 0.0263 meV per magnetic atom more, so K = 0.080 MJ/m³, to within about 0.028 from the k-points and how they are summed.", "In meV per magnetic atom, the energy along a less that along c is made of +0.0216 from spin–orbit coupling in second variation with smearing, +0.0079 from removing the smearing and −0.0032 from the dipolar fields between the atoms (without a sample's shape). Half the change in each element's spin–orbit energy is Ca +0.0001, Co −0.0262, As +0.0470. That splits what two elements cause together equally between them, and would add up to the first part if second order were exact.", "Orbital moments are means over a site's atoms, projected on orthogonalised (Löwdin) atomic orbitals, in second variation, and positive where parallel to the atom's spin.", "The anisotropy field 2|K|/M would be 1.08 T and the hardness 1.70, but no field, magnetic hardness or energy product is given as a value where μ₀M is under 0.2 T.", "The dipolar part is summed over the spin density of the run without spin–orbit coupling. It leaves out each atom's field on itself, taking an atom to be all the points that lie nearest to it. With touching spheres as the atoms, it would be −0.0029 meV per magnetic atom, in place of −0.0032.", "In its projected form, r²SCAN sees the spin density only along the direction that is being tested, so a tilt of the spins away from that direction has no exchange field.", "The finest k-mesh has 2,592 points. The directions' energies are summed on it by tetrahedra, which have no smearing but converge more slowly with the k-mesh. The density, the spin and orbital moments and the elements' shares have a Gaussian smearing of 0.1 eV. The PAW data and the cutoff, of 561 eV, are the defaults of the DFT code."]}, "run_times": {"this_property": ["r²SCAN single point (9 atoms, 324 k-points, spin-polarised): 38 s on 4 vCPUs (Intel Xeon).", "NumPy and SciPy, dipolar sum over the spin density: 5 s on 4 vCPUs (Intel Xeon).", "r²SCAN single point with force-theorem magnetic anisotropy, continued from the converged state (9 atoms, 324 k-points, 2,592-point k-mesh for the non-self-consistent bands, spin-polarised): 4.8 min on 4 vCPUs (Intel Xeon).", "Together these used 22 vCPU-minutes."]}}